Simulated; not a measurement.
{"formula": "Ca5Ag4", "space_group": "P2_1/c", "property": "orbital make-up of the electronic states", "method": {"name": "r²SCAN, with Löwdin's projections of the states", "program": "our DFT code", "known_error": "In our tests on 61 crystals, our DFT code and VASP agreed within 0.05 eV on a centre and 1 point on a share nine times in ten, but another choice of orbitals often changes a share by 10 to 60% of itself, and typically moves a centre by 0.1 eV, or by 0.3 for an early metal's d and 0.7 for a metal's p."}, "notes": ["Our DFT code projects the states on free atoms' orbitals, made orthogonal by Löwdin's method, and our own script averages over energy, so counts and shares are approximate.", "A shell's centre is the mean energy of the middle 80% of its filled states, over all its element's atoms, and its marks are the means around their 10% and 90% points. Its count includes its share of the bonds, so a formally empty shell has one too.", "Energies are from the Fermi level, and states are counted down to −12 eV. A shell may have gaps between its marks, so its centre is a mean and needn't be a level. Weight in a distant band can pull a mark far out, and the centre too.", "Densities of states are of both spins, and are converged to about 5%, except beside narrow peaks and in dips. Those at the Fermi level are averaged over about 0.1 eV, so beside a steep edge they take in its tail.", "The empty d shell of Ca is projected on for the shares, and not for the counts.", "The d shell of Ca is wide enough to take in part of the neighbours' states, so its weight at the Fermi level can be too high."], "caution": "Some of these results are doubtful; see the notes after them.", "structure": {"cell": {"a": 8.202, "b": 8.195, "c": 7.908, "beta": 108.66}, "sites": [["Ca", "2a", 0, 0, 0], ["Ca", "4e", 0.258, 0.1735, 0.7506], ["Ca", "4e", 0.3066, 0.6761, 0.9279], ["Ag", "4e", 0.01, 0.6246, 0.1246], ["Ag", "4e", 0.4203, 0.0311, 0.1339]], "relaxed_in": "r²SCAN", "starting_structure": "a calculated one from the Open Quantum Materials Database"}, "values": {"filled_shells": {"Ag 4d": {"electrons_per_atom": 9.9, "centre_eV": -5.09, "lower_mark_eV": -5.6, "upper_mark_eV": -4.7}}, "states_at_the_fermi_level_per_eV_per_atom": 0.57, "mean_states_per_eV_per_atom_in_ranges_from_the_fermi_level": {"−1.5 to 0 eV": 0.42, "−0.3 to 0 eV": 0.55, "0 to 0.3 eV": 0.58, "0 to 1.5 eV": 0.86}, "shares_at_the_fermi_level_percent": {"Ca 3d": 48, "Ag 4d": 2, "the rest": 50}, "states_at_the_fermi_level_per_eV_per_atom_of_its_element": {"Ca 3d": 0.5, "Ag 4d": 0.025}}, "ground_state": {"method": "r²SCAN", "program": "our DFT code", "energy_above_hull_meV_per_atom": 12, "magnetic_order": "none"}, "notes_on_the_results": {"notes": ["Within 1.5 eV of the Fermi level the density of states, per eV and atom and averaged over about 0.1 eV, is highest (1.17) at +1.30 eV. Within 1.5 eV of the Fermi level it is lowest (0.29) at the lower end of that range.", "The rest of the states lies in shells that aren't named, such as most elements' outer s, or in no orbital, as between the atoms. At the Fermi level it is so large that the named shells are a poor description. Most metals' empty p shells aren't projected on, so their neighbours' counts and shares take in part of that weight."]}, "run_times": {"this_property": ["Our DFT code, r²SCAN single point with density of states, 2 runs (18 atoms, 5×5×5 k-mesh, 648-point k-mesh for the density of states): 1.7 to 1.9 min each on 16 vCPUs (AMD EPYC).", "Of these, the runs added for the analysis of the shells (methods run: r²SCAN) used 27 vCPU-minutes.", "Of these, the runs added for the analysis of the Fermi level (methods run: r²SCAN) used 30 vCPU-minutes.", "A calculation may also rest on runs that weren't added for it."]}}